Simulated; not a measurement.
{"formula": "Sc2Pd9Zn", "space_group": "P4/mmm", "property": "electric field gradients and quadrupole couplings", "method": {"name": "r²SCAN", "program": "our DFT code", "known_error": "In our tests on 74 crystals, 83 quadrupole couplings of various elements lay typically 10% from the measured ones, and within 25% four times in five, though small ones can be far off."}, "notes": ["The gradients are for atoms at rest. Vzz is the tensor's principal value of largest size. A coupling is the size of eQVzz/h, for the isotope's tabulated quadrupole moment Q (Stone, IAEA, INDC(NDS)-0833, 2021). A site's number counts its element's sites in the structure's order."], "caution": "Some of these results are doubtful; see the notes after them.", "structure": {"cell": {"a": 3.947, "c": 11.798}, "sites": [["Sc", "2g", 0, 0, 0.3277], ["Pd", "1c", 0.5, 0.5, 0], ["Pd", "2e", 0, 0.5, 0.5], ["Pd", "2h", 0.5, 0.5, 0.332], ["Pd", "4i", 0, 0.5, 0.1613], ["Zn", "1a", 0, 0, 0]], "relaxed_in": "r²SCAN", "starting_structure": "a calculated one from the Alexandria database"}, "values": {"sites": {"Sc": {"Vzz_1e21_V_per_m2": -0.1, "asymmetry": 0.0, "Vzz_axis": "along c", "isotope": "45Sc", "quadrupole_coupling_size_MHz": 0.533, "highest_NQR_line_MHz": 0.114}, "Pd1": {"Vzz_1e21_V_per_m2": -1.37, "asymmetry": 0.0, "isotope": "105Pd", "quadrupole_coupling_size_MHz": 21.8, "highest_NQR_line_MHz": 6.55}, "Pd2": {"Vzz_1e21_V_per_m2": -7.83, "asymmetry": 0.36, "isotope": "105Pd", "quadrupole_coupling_size_MHz": 125, "highest_NQR_line_MHz": 36.6}, "Pd3": {"Vzz_1e21_V_per_m2": -9.17, "asymmetry": 0.0, "isotope": "105Pd", "quadrupole_coupling_size_MHz": 146, "highest_NQR_line_MHz": 43.9}, "Pd4": {"Vzz_1e21_V_per_m2": -4.36, "asymmetry": 0.26, "isotope": "105Pd", "quadrupole_coupling_size_MHz": 69.5, "highest_NQR_line_MHz": 20.6}, "Zn": {"Vzz_1e21_V_per_m2": 0.17, "asymmetry": 0.0, "isotope": "67Zn", "quadrupole_coupling_size_MHz": 0.494, "highest_NQR_line_MHz": 0.148}}}, "ground_state": {"method": "r²SCAN", "program": "our DFT code", "energy_above_hull_meV_per_atom": 21, "magnetic_order": "none"}, "notes_on_the_results": {"notes": ["At Sc, a coarser mesh of k-points changes the gradient by 12%.", "The gradient at Pd1, Pd2, Pd3 and Pd4 is what is left of large parts that cancel. In our repeats of gradients over 0.3 × 10²¹ V/m² that passed our other checks, our DFT code's and VASP's sizes differed by over a quarter at 3 of 36 sites of Pd and 12 of 55 of Pt.", "At Pd1, Pd2, Pd3, Pd4 and Zn, a coarser mesh of k-points may change the gradient by up to a quarter, or by 0.04 × 10²¹ V/m² where it is small."]}, "run_times": {"this_property": ["Our DFT code, r²SCAN single point with electric field gradients (12 atoms, 1,014 k-points): 13 s on 16 vCPUs (AMD EPYC).", "Our DFT code, r²SCAN single point with electric field gradients (12 atoms, 486 k-points): 20 s on 4 vCPUs (AMD EPYC).", "Together these used 4.8 vCPU-minutes."]}}